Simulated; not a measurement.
{"property": "hyperfine couplings of a paramagnetic defect, as ESR and ENDOR would see them", "host": "α-Al₂O₃", "formula": "Al2O3", "defect": "La on a site of Al", "symbol": "La_Al", "charge": 1, "spin_S": "1/2", "method": "Every coupling is calculated by DFT, and not measured, in the plane-wave PAW program VASP 6.6.1 (a patched build), with the tensors as in Szász, Hornos, Marsman and Gali (Phys. Rev. B 88, 075202). Each is under its method's name: the screened hybrid HSE06; DD-PBE0, an unscreened hybrid with a share of 1/ε∞ = 0.322 of exact exchange (with ε∞ from r²SCAN in our DFT code); the meta-GGA r²SCAN; or the GGA PBEsol. With less exact exchange a trapped carrier tends to spread further. The cell has 190 sites, on r²SCAN's lattice from our DFT code, with the Γ point alone, a cutoff of 400 eV and the PAW files Al_GW, La_GW and O. The starting structure and the spin came from an earlier search over sites, shapes and spins, in r²SCAN and HSE06 in our DFT code. HSE06 relaxed it at that spin, aiming at forces under 0.05 eV/Å. Each method was then made self-consistent at that one structure and spin, from HSE06's orbitals. The contact term includes VASP's perturbative term for the core's polarisation at O, which VASP finds with a GGA's potential in every method. It leaves out the frozen core's polarisation at Al and La. No quadrupole coupling is given for La, as the field gradient there depends too much on the PAW file or on spin–orbit coupling. The calculation is scalar-relativistic, with no spin–orbit coupling, and so has no g shift and no orbital term. It has no vibrations either. Nuclear spins, moments and abundances are from EasySpin's table, after Stone (IAEA INDC(NDS)-0658 and 0650).", "lab_check": "For nuclei other than transition-metal guests' own, the method passed its check against 73 measured couplings of 45 centres: HSE06's median error in a coupling's size was 7%, with 65 within 30%. DD-PBE0's was 7%, r²SCAN's 10% and PBEsol's 19%. HSE06's median error in 16 measured quadrupole couplings' sizes was 8%, and 58 of 71 centres had the point group of their source's model. Signs weren't checked, and many of the measured values were read from abstracts or from others' tables. Another 8 measured centres have no finished calculation.", "known_error": "In tests in HSE06 on a few centres, the largest coupling of the atom with the most spin changed by up to 7% in a cell twice as large (5 centres, in SiC, AlN, Si₃N₄ and HfO₂), by up to 3% with a higher cutoff and finer grids (9 centres), and by under 1% when relaxed further (10). In the first two of those tests, weaker couplings changed by up to 11% and 6%. All of those were at the Γ point. For five more centres in smaller cells of InGaZnO₄, In₂O₃ and ZnO, three of them at a mean-value point, the higher cutoff and finer grids changed none by over 4%. In narrower gaps the spin reaches further, and the errors are larger: for Se⁺ in Si, in PBEsol, 512 sites on a mesh changed the nearest Si's coupling by about 20%, and a weaker one by over a factor of two. Each PAW file was tested on a few small radicals or free ions, against all-electron X2C in PySCF in the same functional, with the coupling's operator by our own code. Each isotope below has VASP's error in a for the worst test with s-like spin, and for the worst with pure p or d spin, whose a comes from polarisation alone, where there was such a test. Those errors are percentages of the all-electron HSE06 value, and a positive one lies on the side away from zero. With p or d spin, much of r²SCAN's and PBEsol's difference from HSE06 in a is this error in the core's treatment, so b and the atoms' spins compare the functionals more fairly. The field gradients weren't tested in that way. Quadrupole couplings of B, Zn, Ga, Ge and In may be somewhat off. Searching 61 defects again, with three times the random moves, found a lower state at 7 of their 183 stable charges (4%).", "definitions": "Couplings are for H = S·A·I, with the state's whole spin S, and include the sign of the isotope's magnetic moment. The isotropic part a is the contact term. The axial part b is half of the dipolar principal value of largest size, so an axial tensor has a + 2b along its axis and a − b across it. At g = 2, 28.0 MHz splits a line by 1 mT. Vzz is the electric field gradient's principal value of largest size, and η is |Vxx − Vyy|/|Vzz|. In the methods other than HSE06, b and Vzz are from the principal values whose axes lie nearest to HSE06's. An atom's spin is the net spin, in electrons, of all the space that is nearer to it than to any other atom, so a vacancy's is shared among its neighbours. The parts by angular momentum are those within its PAW sphere, which misses much of a diffuse orbital and can take in some of a neighbour's. Places are in Å from the defect's middle. They and the axes are in the Cartesian frame of the primitive cell below. A small v is a vacancy.", "notes": ["The quadrupole coupling of Al may be somewhat too small, through its PAW file."], "structure_in_HSE06": {"in_words": "One La lies 0.54 Å from a 6-fold site of Al, with 10 O at 2.14 to 3.05 Å.", "atoms_as_element_x_y_z_spin": ["La 0.00 0.00 0.00 0.03", "O -1.03 1.85 0.32 0.01", "O -1.21 -1.73 0.33 0.01", "O 2.18 -0.20 0.36 0.38", "O 0.66 1.35 -1.92 0.00", "O 0.74 -1.30 -1.93 0.00", "O -1.60 -0.04 -1.91 0.01", "O 3.87 -1.39 0.19 0.51"]}, "spin_on_all_atoms_by_element": {"HSE06": {"Al": -0.01, "La": 0.03, "O": 0.98}, "DD-PBE0": {"Al": -0.02, "La": 0.03, "O": 0.99}, "r²SCAN": {"Al": -0.01, "La": 0.04, "O": 0.98}, "PBEsol": {"Al": 0.0, "La": 0.04, "O": 0.96}}, "isotopes": {"¹³⁹La": {"I": "7/2", "γ/2π_MHz/T": 6.061, "Q_barn": 0.2, "natural_abundance_percent": 99.91, "tests_on_radicals": {"with pure d spin": "none", "with s-like spin": {"all_electron_a_in_HSE06_MHz": 2920, "VASP's_error_percent": {"HSE06": -8, "r²SCAN": -11, "PBEsol": -17}}, "VASP's_error_in_b_in_HSE06_percent": -2}}, "¹⁷O": {"I": "5/2", "γ/2π_MHz/T": -5.774, "Q_barn": -0.0256, "natural_abundance_percent": 0.038, "tests_on_radicals": {"with s-like spin": {"all_electron_a_in_HSE06_MHz": -275, "VASP's_error_percent": {"HSE06": 3, "r²SCAN": 15, "PBEsol": 6}}, "with pure p spin": {"all_electron_a_in_HSE06_MHz": -58.8, "VASP's_error_percent": {"HSE06": 5, "r²SCAN": 69, "PBEsol": 19}}, "VASP's_error_in_b_in_HSE06_percent": 2}}, "²⁷Al": {"I": "5/2", "γ/2π_MHz/T": 11.103, "Q_barn": 0.1466, "natural_abundance_percent": 100.0, "tests_on_radicals": {"with s-like spin": {"all_electron_a_in_HSE06_MHz": 640, "VASP's_error_percent": {"HSE06": -1, "r²SCAN": -5, "PBEsol": 0}}, "with pure p spin": {"all_electron_a_in_HSE06_MHz": -118, "VASP's_error_percent": {"HSE06": 4, "r²SCAN": 11, "PBEsol": -4}}, "VASP's_error_in_b_in_HSE06_percent": 0}}}, "about_the_shells": "No symmetry was imposed on the runs. The approximate point group has those of the crystal's operations that keep the nearby atoms within 0.07 Å (0.2 Å in a flexible network, if its bonds match), and the main spins and their couplings within 15%, in HSE06 or on a mesh if one was run. Spins and tensors are averaged over it, since the supercell and its k-point often have less symmetry than the defect. Where they split like nuclei by more than that, the group found is too low. A shell is the nuclei of one element that lie about as far from the defect's middle and whose principal values match within about 5% of the largest, by symmetry or by chance. Its values are their mean, and its place, neighbours and axis are those of one of them. Only the defect's own atoms, those with the most spin and the most strongly coupled are given, and none that lies nearly as close to the defect's image in the next cell. The values are for one frozen structure, whose spin can be gathered on fewer atoms than ESR finds. A real centre that hops or tunnels between like distortions shows their average, and one on another of the host's sites may differ.", "approximate_point_group": "C1", "shells": [{"nucleus": "¹³⁹La", "count": 1, "role": "the defect's own", "place_Å": "0.00 0.00 0.00", "from_the_nearest_atom_with_the_most_spin_Å": 4.12, "neighbours": "10 O at 2.14 to 3.05 Å", "spin_on_each_atom": {"HSE06": 0.03, "DD-PBE0": 0.028, "r²SCAN": 0.036, "PBEsol": 0.041}, "spin_in_its_sphere_in_HSE06": {"s": 0.003, "p": 0.02, "d": 0.008, "f": 0.002}, "isotropic_a_MHz": {"HSE06": 42.7, "DD-PBE0": 56.8, "r²SCAN": 39.4, "PBEsol": -16.4}, "axial_b_MHz": {"HSE06": 51.7, "DD-PBE0": 46.3, "r²SCAN": 64.5, "PBEsol": 71.0}, "principal_values_in_HSE06_MHz": [146, -9.28, -8.71], "axis_of_b_in_HSE06": "0.99 0.04 0.11"}, {"nucleus": "¹⁷O", "count": 1, "role": "the one with the most spin in HSE06", "place_Å": "3.87 -1.39 0.19", "neighbours": "4 Al at 1.88 to 2.22 Å and 1 O at 2.08 Å", "spin_on_each_atom": {"HSE06": 0.505, "DD-PBE0": 0.532, "r²SCAN": 0.435, "PBEsol": 0.379}, "spin_in_its_sphere_in_HSE06": {"s": 0.011, "p": 0.433}, "isotropic_a_MHz": {"HSE06": -60.4, "DD-PBE0": -67.4, "r²SCAN": -75.8, "PBEsol": -34.1}, "core's_part_of_a_in_HSE06_MHz": 70.3, "axial_b_MHz": {"HSE06": -83.4, "DD-PBE0": -87.9, "r²SCAN": -72.2, "PBEsol": -60.9}, "principal_values_in_HSE06_MHz": [-227, 23.1, 22.9], "axis_of_b_in_HSE06": "0.75 -0.55 -0.37", "quadrupole_coupling_eQVzz/h_MHz": {"HSE06": -8.23, "DD-PBE0": -8.86, "r²SCAN": -6.59, "PBEsol": -5.2}, "η_in_HSE06": 0.4}, {"nucleus": "¹⁷O", "count": 1, "place_Å": "2.18 -0.20 0.36", "from_the_nearest_atom_with_the_most_spin_Å": 2.08, "neighbours": "3 Al at 1.86 to 1.95 Å, 1 O at 2.08 Å and 1 La at 2.22 Å", "spin_on_each_atom": {"HSE06": 0.379, "DD-PBE0": 0.381, "r²SCAN": 0.353, "PBEsol": 0.319}, "spin_in_its_sphere_in_HSE06": {"s": 0.012, "p": 0.334}, "isotropic_a_MHz": {"HSE06": -75.7, "DD-PBE0": -82.7, "r²SCAN": -82.4, "PBEsol": -47.6}, "core's_part_of_a_in_HSE06_MHz": 54.7, "axial_b_MHz": {"HSE06": -65.3, "DD-PBE0": -65.9, "r²SCAN": -61.0, "PBEsol": -53.3}, "principal_values_in_HSE06_MHz": [-206, -10.7, -10.1], "axis_of_b_in_HSE06": "0.94 -0.35 0.02", "quadrupole_coupling_eQVzz/h_MHz": {"HSE06": -5.72, "DD-PBE0": -5.85, "r²SCAN": -4.94, "PBEsol": -3.99}, "η_in_HSE06": 0.31}, {"nucleus": "²⁷Al", "count": 1, "place_Å": "2.31 -1.42 1.76", "from_the_nearest_atom_with_the_most_spin_Å": 2.22, "neighbours": "6 O at 1.78 to 2.22 Å", "spin_on_each_atom": {"HSE06": -0.006, "DD-PBE0": -0.008, "r²SCAN": -0.004, "PBEsol": -0.002}, "spin_in_its_sphere_in_HSE06": {"s": -0.002, "p": -0.004, "d": -0.001}, "isotropic_a_MHz": {"HSE06": -20.8, "DD-PBE0": -23.2, "r²SCAN": -15.8, "PBEsol": -12.2}, "axial_b_MHz": {"HSE06": 0.39, "DD-PBE0": 0.42, "r²SCAN": 0.34, "PBEsol": 0.01}, "principal_values_in_HSE06_MHz": [-21.5, -20.8, -20.0], "quadrupole_coupling_eQVzz/h_MHz": {"HSE06": -7.95, "DD-PBE0": -7.98, "r²SCAN": -7.8, "PBEsol": -7.88}, "η_in_HSE06": 0.74}, {"nucleus": "²⁷Al", "count": 1, "place_Å": "2.38 -1.42 -1.15", "from_the_nearest_atom_with_the_most_spin_Å": 2.01, "neighbours": "6 O at 1.78 to 2.05 Å", "spin_on_each_atom": {"HSE06": -0.007, "DD-PBE0": -0.008, "r²SCAN": -0.006, "PBEsol": -0.005}, "spin_in_its_sphere_in_HSE06": {"s": -0.001, "p": -0.003, "d": -0.002}, "isotropic_a_MHz": {"HSE06": -12.3, "DD-PBE0": -13.1, "r²SCAN": -10.8, "PBEsol": -10.3}, "axial_b_MHz": {"HSE06": 0.62, "DD-PBE0": 0.59, "r²SCAN": 0.59, "PBEsol": 0.6}, "principal_values_in_HSE06_MHz": [-13.4, -12.5, -11.1], "axis_of_b_in_HSE06": "0.45 0.36 0.81", "quadrupole_coupling_eQVzz/h_MHz": {"HSE06": 5.85, "DD-PBE0": 5.91, "r²SCAN": 5.59, "PBEsol": 5.61}, "η_in_HSE06": 0.61}, {"nucleus": "¹⁷O", "count": 1, "place_Å": "6.32 -2.63 0.30", "from_the_nearest_atom_with_the_most_spin_Å": 2.75, "neighbours": "4 Al at 1.84 to 1.99 Å", "spin_on_each_atom": {"HSE06": 0.024, "DD-PBE0": 0.022, "r²SCAN": 0.029, "PBEsol": 0.031}, "spin_in_its_sphere_in_HSE06": {"s": 0.001, "p": 0.022}, "isotropic_a_MHz": {"HSE06": -3.93, "DD-PBE0": -4.33, "r²SCAN": -5.0, "PBEsol": -2.39}, "core's_part_of_a_in_HSE06_MHz": 3.56, "axial_b_MHz": {"HSE06": -4.52, "DD-PBE0": -4.21, "r²SCAN": -5.15, "PBEsol": -5.15}, "principal_values_in_HSE06_MHz": [-13.0, 0.61, 0.57], "axis_of_b_in_HSE06": "0.92 -0.33 0.22", "quadrupole_coupling_eQVzz/h_MHz": {"HSE06": 2.25, "DD-PBE0": 2.28, "r²SCAN": 2.08, "PBEsol": 2.01}, "η_in_HSE06": 0.59}, {"nucleus": "²⁷Al", "count": 1, "place_Å": "4.74 0.07 -0.60", "from_the_nearest_atom_with_the_most_spin_Å": 1.88, "neighbours": "6 O at 1.84 to 1.98 Å", "spin_on_each_atom": {"HSE06": -0.005, "DD-PBE0": -0.005, "r²SCAN": -0.004, "PBEsol": -0.003}, "spin_in_its_sphere_in_HSE06": {"s": -0.001, "p": -0.003, "d": -0.001}, "isotropic_a_MHz": {"HSE06": -11.0, "DD-PBE0": -11.8, "r²SCAN": -9.86, "PBEsol": -7.98}, "axial_b_MHz": {"HSE06": 0.74, "DD-PBE0": 0.75, "r²SCAN": 0.61, "PBEsol": 0.57}, "principal_values_in_HSE06_MHz": [-12.1, -11.4, -9.53], "axis_of_b_in_HSE06": "0.68 0.61 -0.41", "quadrupole_coupling_eQVzz/h_MHz": {"HSE06": 1.44, "DD-PBE0": 1.43, "r²SCAN": 1.47, "PBEsol": 1.59}, "η_in_HSE06": 0.75}, {"nucleus": "¹⁷O", "count": 1, "place_Å": "5.43 -1.25 -1.88", "from_the_nearest_atom_with_the_most_spin_Å": 2.59, "neighbours": "4 Al at 1.86 to 1.98 Å", "spin_on_each_atom": {"HSE06": 0.023, "DD-PBE0": 0.02, "r²SCAN": 0.031, "PBEsol": 0.035}, "spin_in_its_sphere_in_HSE06": {"s": 0.001, "p": 0.021}, "isotropic_a_MHz": {"HSE06": -3.03, "DD-PBE0": -3.25, "r²SCAN": -4.33, "PBEsol": -1.92}, "core's_part_of_a_in_HSE06_MHz": 3.45, "axial_b_MHz": {"HSE06": -4.41, "DD-PBE0": -3.95, "r²SCAN": -5.55, "PBEsol": -5.85}, "principal_values_in_HSE06_MHz": [-11.8, 1.39, 1.36], "axis_of_b_in_HSE06": "-0.63 -0.13 0.76", "quadrupole_coupling_eQVzz/h_MHz": {"HSE06": 2.2, "DD-PBE0": 2.24, "r²SCAN": 2.02, "PBEsol": 1.95}, "η_in_HSE06": 0.54}], "agreement_between_methods": {"about": "Each is against HSE06. The overlap is 1 − Σ|s − s′|/Σ(|s| + |s′|) over all atoms, and is 1 where their spins are the same. The counts and the mean are over the shells above that have a principal value of 5 MHz or more in HSE06, and the mean is of the changes' sizes, in the principal value whose axis lies nearest to that of HSE06's largest.", "DD-PBE0": {"overlap_of_the_atoms'_spins": 0.97, "shells_with_the_same_sign_of_a": "8 of 8", "same_strongest_shell": true, "mean_change_in_the_largest_principal_value_percent": 6}, "r²SCAN": {"overlap_of_the_atoms'_spins": 0.91, "shells_with_the_same_sign_of_a": "8 of 8", "same_strongest_shell": true, "mean_change_in_the_largest_principal_value_percent": 14}, "PBEsol": {"overlap_of_the_atoms'_spins": 0.82, "shells_with_the_same_sign_of_a": "7 of 8", "same_strongest_shell": true, "mean_change_in_the_largest_principal_value_percent": 21}}, "host_crystal": {"space_group": "R-3c", "primitive_cell_Å": ["-4.7596 0.0000 0.0000", "2.3798 -4.1219 0.0000", "-2.3798 1.3740 4.3321"], "supercell_matrix": [[-2, -3, -1], [0, 2, -1], [3, 0, -1]], "nearest_image_Å": 12.7}, "run_times": ["a rough start in PBEsol or PBEsol+U, an HSE06 relaxation, and the couplings in HSE06 and then in the three other methods, in VASP (190 atoms): 5,662 s on 16 vCPUs (AMD EPYC)."]}